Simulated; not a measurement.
{"formula": "RaSr4Ti5O15", "space_group": "P4/mmm", "property": "refractive index and optical absorption", "method": {"name": "r²SCAN by independent particles, moved to HSE06's gap, without excitons, local fields, phonons or spin–orbit coupling", "program": "dft", "known_error": "In our tests on 54 crystals with direct gaps over 1.2 eV, it missed the refractive index measured below the gap by 3% on average, while Abbe numbers were about a quarter too high, and absorption near the edge was often only half the measured."}, "notes": ["The onsets share the error of HSE06's gap. In our tests on 25 oxides of early transition metals to which it gave 2 to 4 eV, HSE06 missed the measured gap, mostly an edge of absorption, by 0.4 eV on average, and was usually too wide.", "The remaining notes are on the crystal's structure and ground state.", "Nearly all the compounds of Ra from which the hull is built are copies of like elements' compounds, so a missing competing phase is likelier than usual.", "The gap in r²SCAN is typically 20 to 30% too narrow, by our tests."], "caution": "Some of these results are doubtful; see the notes after them.", "values": {"refractive_index_at_long_wavelengths": 2.25, "electronic_permittivity": 5.08, "refractive_index_at_589_nm": 2.35, "birefringence_at_long_wavelengths": 0.003, "birefringence_at_589_nm": 0.004, "abbe_number": 17, "onset_of_direct_absorption_at_1_per_μm_eV": 3.51, "onset_above_band_gap_eV": 0.23, "onset_of_direct_absorption_at_10_per_μm_eV": 3.95, "direct_absorption_at_589_nm_per_μm": 0, "efficiency_of_an_ideal_solar_cell_0.5_μm_thick_by_direct_absorption_percent": 1.1}, "structure": {"cell": {"a": 3.936, "c": 19.691}, "sites": [["Ra", "1a", 0, 0, 0], ["Sr", "2g", 0, 0, 0.2037], ["Sr", "2g", 0, 0, 0.4012], ["Ti", "1d", 0.5, 0.5, 0.5], ["Ti", "2h", 0.5, 0.5, 0.1055], ["Ti", "2h", 0.5, 0.5, 0.3026], ["O", "1c", 0.5, 0.5, 0], ["O", "2e", 0, 0.5, 0.5], ["O", "2h", 0.5, 0.5, 0.2037], ["O", "2h", 0.5, 0.5, 0.4012], ["O", "4i", 0, 0.5, 0.1074], ["O", "4i", 0, 0.5, 0.3026]], "relaxed_in": "r²SCAN", "starting_structure": "a guess, made by putting other elements into another crystal's structure, with its cell estimated from like compounds, by learned potentials and a fit to DFT's volumes"}, "ground_state": {"method": "r²SCAN", "program": "dft", "energy_above_hull_meV_per_atom": 9, "magnetic_order": "none"}, "notes_on_the_results": {"notes": ["Every transition is moved up by 1.05 eV, which makes the least direct gap 3.49 eV, as in HSE06. The band gap in HSE06 is 3.28 eV, and without phonons nothing is absorbed between the two. The calculated cell is nearly 5 copies of a smaller one, whose bands it folds together, so the least direct gap here may be an indirect gap of that smaller cell.", "The transition across r²SCAN's least direct gap, at Γ in this cell's folded zone, is weak: its Kane energy 2|p|²/m is 0.76 eV, as a mean over polarisations (0.56 across c and 1.2 along c). Several states lie at each end, and the Kane energy is summed over those at one end. The first transition at that point whose mean Kane energy is 1 eV or more lies 0.32 eV higher.", "The polarisations' onsets lie close together: their spread, from where one reaches 1 per μm to where all do, is 0.01 eV.", "Up to 10 eV, the mean ε₂, smoothed by 0.1 eV, has a peak of 8.4 at 5.7 eV.", "Spin–orbit coupling, which is left out, narrows the band gap by 0.11 eV, and may move the onsets by as much."]}, "run_times": {"this_property": ["HSE06 single point with band energies (25 atoms, 36 k-points, bands at 3 k-points): 37 s on 32 vCPUs (Intel Xeon).", "r²SCAN single point with independent-particle optics, 2 runs (25 atoms, 50 k-points): 59 s (1 k-point for the optics, 85 empty bands) and 11 min (119 empty bands, k·p interpolation between the k-points) on 4 vCPUs (Intel Xeon).", "Together these used 66 vCPU-minutes."]}}